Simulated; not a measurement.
{"step": "CHCHC* + O* → CCHC* + OH*", "face": "Rh(111)", "about": "Part of a network of reactions for the thermal atomic layer deposition of Rh on itself. The slab was cut from the crystal at rev-vdW-DF2's lattice (a = 3.811 Å), and is 6.6 Å thick, with its lowest 50% of atoms held. In rev-vdW-DF2's tests of this slab with Cl, CO and an adatom, a finer k-mesh than the energies' moved an energy of adsorption by up to 0.01 eV (0.6%), a wider cell (where the site was the same) by 0.04 eV (2.1%), and more held layers by 0.06 eV (3.0%), where the percentages are of those energies' mean size. The clean slab has no moment in rev-vdW-DF2, but r²SCAN+rVV10 has a magnetic state that is 3 meV an atom lower, which isn't used.", "method": "Plane-wave PAW DFT in our DFT code. rev-vdW-DF2 made the structures and vibrations, from starts that learned potentials proposed, and r²SCAN+rVV10, optB88-vdW and RPBE are single points on those structures. optB88-vdW is close kin to rev-vdW-DF2, so their agreement shows little, and RPBE has no dispersion, so it binds large fragments too weakly. A star marks what is adsorbed. Each fragment is alone in its cell on a clean face, where a film that grows is crowded and rough. Energies are electronic, with no zero-point energy unless they say so. The slab is Rh64, with its lowest 32 atoms held, in a cell of 1.01 nm² by 22.5 Å, with a dipole correction. Its k-mesh is 2×2 shifted for structures and 3×3 shifted for energies, which are extrapolated from a Gaussian smearing of 0.2 eV. Each energy had a search for lower electronic states. rev-vdW-DF2's also tested for a magnet, and the other methods have spin only where it found one. Wavenumbers are with the slab held still, so by the reduced mass the stretch of a bond to one of its atoms is too low, by up to about half where that atom is much the lighter. Reactants and products are each at their lowest found, and apart, from runs that aren't among those timed here. Atoms count as bonded within 1.22 times the sum of their covalent radii plus 0.1 Å, and hollows of different stacking aren't told apart.", "search": "The learned potential PET-MAD began 18 scans and 40 guesses with the bonds half made, and refined the lowest, which it also tried at 24 other places. Another learned potential climbed from 32 copies of the lowest tops. DFT tried 4 of the lowest paths, and a lower one may exist. Moves between sites and conformers are taken to be faster than the step. One calculator jumped between all these structures, which is the likely cause of any warning on its trajectory's energy.", "known_errors": ["Against 15 barriers of small molecules on Ru, Rh, Ir and NiAl, derived from measurements (three are those of functionals that match molecular beams, one of them RPBE), the mean absolute error was 0.41 eV (46% of the mean size) in rev-vdW-DF2, 0.50 (55%) in r²SCAN+rVV10, 0.35 (39%) in optB88-vdW and 0.16 (18%) in RPBE. On average rev-vdW-DF2 put the 7 from the gas 0.56 eV (77%) too low, the 5 splittings on the surface 0.29 eV (31%) too low and the 3 recombinations 0.28 eV (22%) too high. In rev-vdW-DF2, 29 differences between them of over 0.2 eV (0.87 on average) were 58% off, and 86% had the right sign. So rev-vdW-DF2 missed our pass mark (0.2 eV and 25%, with differences under 50% off and 85% right in sign). RPBE met it. Trends between faces are barely tested. No measured case had a halogen, a precursor or a large ligand, or was on Mo or a silicide.", "A random 162 steps were searched again on PET-MAD alone, about three times as hard and from another seed. In rev-vdW-DF2 its top was over 0.1 eV lower (about 14% of a typical barrier) in 24, and that much higher in 11. Only 10 of the lower ones were converged saddles that lead to the products, and those were at most 0.5 eV lower.", "As a test of the program alone, VASP made r²SCAN+rVV10 single points on the same structures for 1099 steps of smaller fragments without spin. Its barriers differed from our DFT code's by a mean 0.004 eV (0.6% of their mean size), and by at most 0.03."], "outcome": "The top is a saddle that was converged on DFT's forces, with a negative curvature along its mode. DFT relaxations from its two sides gave the structures before and after it. Those could stop at 0.05 eV/Å, so either may be a shelf and no true minimum.", "top_above_the_reactants_eV": {"rev-vdW-DF2": 1.54, "r²SCAN+rVV10": 1.62, "optB88-vdW": 1.58, "RPBE": 1.56, "range": "0.08 eV, 5% of their mean size (0.08 eV without RPBE)"}, "reaction_energy_eV": {"rev-vdW-DF2": 0.52, "r²SCAN+rVV10": 0.48, "optB88-vdW": 0.57, "RPBE": 0.58, "range": "0.10 eV, 19% of their mean size (0.09 eV without RPBE)", "signs": "agree"}, "rates": {"about": "By transition-state theory, at kT/h over the highest in free energy of the top and the two sides, with no tunnelling, diffusion or count of equivalent paths. Where two fragments meet, a constant is per site, and is to be multiplied by both coverages. The adsorbate's atoms vibrate harmonically on a rigid slab, with imaginary modes and those under 50 cm⁻¹ raised to that, which understates the entropy of what is loosely bound.", "°C": [200, 300, 400], "forward": {"rev-vdW-DF2_zero_point_change_to_the_top_eV": -0.15, "rev-vdW-DF2_prefactor_over_the_top_at_300_°C_per_s": "1.2e+13", "log10_rate_constant_per_s": {"rev-vdW-DF2": [-1.7, 0.9, 2.8], "r²SCAN+rVV10": [-2.6, 0.2, 2.2], "optB88-vdW": [-2.2, 0.5, 2.5], "RPBE": [-1.9, 0.8, 2.7], "range": [0.9, 0.7, 0.6], "range_without_RPBE": [0.9, 0.7, 0.6]}}, "backward": {"rev-vdW-DF2_zero_point_change_to_the_top_eV": -0.12, "rev-vdW-DF2_prefactor_over_the_top_at_300_°C_per_s": "6.4e+12", "log10_rate_constant_per_s": {"rev-vdW-DF2": [3.2, 4.9, 6.1], "r²SCAN+rVV10": [1.9, 3.8, 5.2], "optB88-vdW": [3.3, 5.0, 6.2], "RPBE": [3.7, 5.3, 6.4], "range": [1.8, 1.5, 1.2], "range_without_RPBE": [1.4, 1.2, 1.0]}}}, "in_rev-vdW-DF2": {"apart": {"CHCHC*": "C to 3 Rh; C to 1 Rh; C to 2 Rh", "O*": "O to 3 Rh", "CCHC*": "C to 3 Rh (×2); C to 1 Rh", "OH*": "O to 3 Rh"}, "along_the_path": {"before": {"eV_against_the_top_on_the_structures_mesh": -1.44, "parting_C4–H5_Å": 1.1, "forming_H5–O6_Å": 2.59, "bonded": "C to 3 Rh; C to 1 Rh; C to 2 Rh; O to 3 Rh"}, "top": {"eV_against_the_top_on_the_structures_mesh": 0.0, "parting_C4–H5_Å": 1.43, "forming_H5–O6_Å": 1.21, "bonded": "C to 3 Rh; C to 1 Rh; C to 2 Rh; O to 2 Rh"}, "after": {"eV_against_the_top_on_the_structures_mesh": -0.66, "parting_C4–H5_Å": 2.58, "forming_H5–O6_Å": 0.98, "bonded": "C to 3 Rh (×2); C to 1 Rh; O to 2 Rh"}}, "at_the_top": {"bonds_to_the_slab_Å": {"C1–Rh(s)": [1.96, 1.97, 2.05], "C2–Rh(s)": [2.22], "C4–Rh(s)": [1.94, 2.27], "O6–Rh(s)": [2.02, 2.06]}, "own_bonds_Å": {"C1–C2": 1.45, "C2–H3": 1.1, "C2–C4": 1.42, "H5–O6": 1.21}, "bader_charge_e": -1.05, "bader_charges_e": {"C1": -0.33, "C2": -0.05, "H3": 0.09, "C4": -0.35, "H5": 0.44, "O6": -0.85}, "work_function_eV": {"clean": 5.43, "with_it": 5.26}, "d_band_centre_of_the_bonded_atoms_when_clean_eV": -1.77, "largest_move_of_a_slab_atom_Å": 0.15, "wavenumbers_cm-1": "1493i 179 237 283 313 422 450 469 476 501 636 813 1072 1111 1175 1211 1320 3036", "structure_Å": "C1 0.00 0.00 1.23; C2 1.11 -0.17 2.14; H3 1.06 -0.78 3.05; C4 2.30 0.44 1.66; H5 3.69 0.37 1.96; O6 4.83 0.18 1.61; Rh(s) -1.37 -0.90 0.13; Rh(s) -0.07 1.54 0.03; Rh(s) 1.42 -0.95 0.09; Rh(s) 2.59 1.53 0.08; Rh(s) 4.13 -0.95 0.04; Rh(s) 5.35 1.42 0.11"}}, "run_times": ["a search for a fragment's poses with the learned potential PET-MAD (69 atoms): 176 s on 16 vCPUs (AMD EPYC).", "a search for a step's saddles with the learned potential PET-MAD (70 atoms): 903 s on 16 vCPUs (AMD EPYC).", "rev-vdW-DF2 search for a saddle and its ends in our DFT code, with the learned potential PET-MAD choosing the steps, 2 runs (70 atoms): 297 to 703 s each on 16 vCPUs (AMD EPYC).", "rev-vdW-DF2 relaxation of a slab in our DFT code (64 atoms): 27 s on 16 vCPUs (AMD EPYC).", "rev-vdW-DF2 single point on a slab in our DFT code, with a search for lower electronic states, 3 runs (64 to 70 atoms): 21 to 254 s each on 16 vCPUs (AMD EPYC).", "r²SCAN+rVV10 single point on a slab in our DFT code, with a search for lower electronic states, 2 runs (64 to 70 atoms): 103 to 134 s each on 16 vCPUs (AMD EPYC).", "optB88-vdW single point on a slab in our DFT code, with a search for lower electronic states, 2 runs (64 to 70 atoms): 43 to 53 s each on 16 vCPUs (AMD EPYC).", "RPBE single point on a slab in our DFT code, with a search for lower electronic states, 2 runs (64 to 70 atoms): 26 to 36 s each on 16 vCPUs (AMD EPYC).", "searches for saddles and their ends with a learned potential, and not DFT (70 atoms): 9 s on one shared H100.", "rev-vdW-DF2 force constants of an adsorbate by finite differences in our DFT code (70 atoms): 403 s on 16 vCPUs (AMD EPYC)."]}